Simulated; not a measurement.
{"formula": "Fe2PtO", "space_group": "C2", "property": "plasma frequency and Fermi velocity", "method": {"name": "r²SCAN", "program": "The DFT code and BoltzTraP2 26.3.1", "known_error": "In our tests on 28 metals, its plasma frequencies missed the measured ones by 13% in the median and were mostly too high, most of all in the magnets Fe and FeSn, at 1.7 and 2.6 times the measured."}, "notes": ["BoltzTraP2 interpolated the bands from 504 irreducible k-points. The sums over the Fermi surface are at 300 K, without spin–orbit coupling. The plasma frequency is Drude's, unscreened. All electrons are taken to have one mean free path λ, which isn't calculated. Correlations that make electrons heavier are left out.", "These are the figures of the magnetic order that is given, and can change much with that order.", "The remaining notes are on the crystal's structure and ground state.", "r²SCAN can give a metal moments that are too large, or that the real one lacks, and can choose the wrong order."], "values": {"plasma_frequency_eV": 2.61, "rms_fermi_velocity_1e5_m_per_s": 3.5, "resistivity_times_mean_free_path_1e-16_ohm_m2": 30.1, "lowest_plasma_frequency_eV": 2.17, "highest_plasma_frequency_eV": 3.31, "resistivity_times_mean_free_path_along_best_axis_1e-16_ohm_m2": 19.6, "resistivity_times_mean_free_path_along_worst_axis_1e-16_ohm_m2": 44.0, "spin_polarisation_of_current_percent": 41}, "structure": {"cell": {"a": 7.548, "b": 6.978, "c": 5.186, "beta": 127.19}, "sites": [["Fe", "4c", 0.1455, 0, 0.4584], ["Fe", "4c", 0.2275, 0.3484, 0.9194], ["Pt", "2a", 0, 0.5754, 0], ["Pt", "2b", 0, 0.6683, 0.5], ["O", "2a", 0, 0.988, 0], ["O", "2b", 0, 0.224, 0.5]], "relaxed_in": "r²SCAN", "starting_structure": "a calculated one from the Alexandria database"}, "ground_state": {"method": "r²SCAN", "program": "dft", "energy_above_hull_meV_per_atom": 380, "magnetic_order": "ferromagnetic"}, "notes_on_the_results": {"notes": ["The plasma frequency is 3.31 eV along c, 2.18 normal to the bc plane and 2.17 along b, with a root mean square of 2.61.", "The resistivity times λ is 19.6 × 10⁻¹⁶ Ω m² at 3° from c, 38.6 at 3° from the normal to the bc plane and 44.0 along b, with a harmonic mean of 30.1.", "The mean plasma frequency is 2.19 eV for the majority spin and 1.42 eV for the minority spin, which add in squares. In these sums the two spins have 0.07 and 0.21 states per eV and atom, with root-mean-square velocities of 5.80 and 2.20 × 10⁵ m/s. With one relaxation time, the current's spin polarisation is 41%, in favour of the majority spin.", "The remaining notes are on the crystal's structure and ground state.", "The crystal's relaxation began in space group I-42d with 8 atoms in the primitive cell, and didn't keep that symmetry."]}, "run_times": {"this_property": ["r²SCAN single point with band energies, 3 runs (8 atoms, 800 k-points, spin-polarised): from 34 s (bands at 185 k-points) to 60 s (bands at 504 k-points) on 16 vCPUs (AMD EPYC), summing to 2.3 min.", "BoltzTraP2, band interpolation and Boltzmann transport, 2 runs (8 atoms, 6 bands): 9 s (185 irreducible k-points) and 16 s (504 irreducible k-points) on 4 vCPUs (Intel Xeon).", "Together these used 39 vCPU-minutes."]}}